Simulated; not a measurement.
{"material": "amorphous Ga₀.₈Zn₀.₂O₁.₄ on InP", "family": "amorphous insulators on silicon, germanium and other cubic channels", "design": {"channel": "InP", "host": "Ga", "guest": "Zn", "share": 0.2, "nitrogen": 0}, "what": "band alignment of amorphous Ga₀.₈Zn₀.₂O₁.₄ and InP(001), as the mean of 10 stacks", "method": "A stack is periodic, with two abrupt interfaces on InP(001), and has no native oxide, interlayer, hydrogen or fixed charge. Both of the channel's faces end in In. The insulator has just enough extra anions to take the electrons of the faces' cut bonds. The insulator was melted and quenched between the faces by the learned potential PET-MAD, with every mass set to 25 u, under restraints that keep the channel whole, its back bonds free of anions, the anions apart and the film unpolarised. Then r²SCAN relaxed it for up to about eight steps at one k-point, with the channel's inner planes held, and lined up the two sides by the potentials at their atoms. The insulator's edges are medians over 6 cells of the glass alone, which PET-MAD quenched and r²SCAN relaxed. They are from PBE0 with 1/ε∞ of exact exchange, in one snapshot of PET-MAD's zero-point and 300 K vibrations. The channel's edges are HSE06's at r²SCAN's lattice, with the valence edge raised as spin–orbit coupling raises r²SCAN's. The code is our DFT code, but for the channel's lattice and spin–orbit shift and the glass's ε∞, which are VASP's. The optical permittivity is from r²SCAN in VASP.", "check_against_measurements": {"summary": "This method failed its check, against internal photoemission from one group on 12 channels and photoemission from seven groups on silicon. Between channels, a change in the insulator's conduction edge over the channel's valence edge was 0.68 eV off (root mean square), where 0.5 was allowed and predicting no change gives 0.70. A change of insulator was 0.69 eV off for electrons, against 0.64, and 0.87 for holes, against 0.92. Without silica, both were about twice as far off as predicting no change. Against internal photoemission, the conduction edges of insulators other than silica lay 0.5 eV too low on silicon, on average, and 0.5 eV too high on germanium. Barriers for holes were 0.7 eV too high on average, and Al₂O₃'s and HfO₂'s on silicon 0.9 to 2.3 eV too high. Nine of the alloy channels weren't compared, SiGe among them. The channel's gap, which the barrier for electrons subtracts, is unchecked, as are the density, the permittivity and the bonds.", "properties": {}}, "caveats": ["The potential feels no long-range field, and it sets where the ions near the interface end up, and so the interface's dipole. Melting eight pairs again in r²SCAN moved their mean barriers by up to 0.7 eV, and the standard errors leave that out.", "A stack has a gap if r²SCAN gives it over 0.3 eV at its one k-point. The others are averaged in, and the mean is unsound if they are the majority.", "By our own rule, a cell is partly crystallised if its cations' strongest Bragg peak is over half a perfect crystal's. Glassy ones have 0.15 to 0.4 of it, and some lie between.", "The hybrid's gaps of these glasses can miss those of real films by about 2 eV either way. Silica's is 9.9 eV against a measured 8.9 (Afanas'ev and Stesmans, 2000)."], "percent_of_stacks_with_a_gap": 100.0, "channel_gap_ev": 1.329, "values": {"electron_barrier_ev": 0.401, "hole_barrier_ev": 2.91, "insulator_gap_ev": 4.64, "density_g_cm3": 4.822, "optical_permittivity": 3.354}, "standard_errors_of_sampling": {"electron_barrier_ev": 0.102, "hole_barrier_ev": 0.105, "insulator_gap_ev": 0.051, "density_g_cm3": 0.065, "optical_permittivity": 0.033}, "standard_deviation_between_stacks_ev": 0.313, "with_the_glass_edges_from": {"r2scan": {"electron_barrier_ev": -0.374, "hole_barrier_ev": 1.435}, "hse06": {"electron_barrier_ev": -0.012, "hole_barrier_ev": 2.268}, "dielectric_dependent_pbe0_at_rest": {"electron_barrier_ev": 0.481, "hole_barrier_ev": 2.979}}, "partly_crystallised_but_counted_with_the_rest": {"stacks": "0 of 10", "cells_of_the_glass": "0 of 6"}, "definitions": "The barrier for holes is the channel's valence edge less the insulator's, and that for electrons is the insulator's conduction edge less the channel's. By our own rule, the glass's valence edge passes over one filled level for every 20 anions, which in oxides usually puts it 0.2 to 0.7 eV under the highest, and with nitrogen can put it further. Its conduction edge passes over up to as many empty levels that are spread over fewer than ten atoms.", "run_times": ["r²SCAN and HSE06 on the channel's crystal in our DFT code (8 atoms): 28 s on 16 vCPUs (AMD EPYC).", "melt, quench and vibrations of the glass with PET-MAD, 6 runs (132 atoms): 1,485 to 2,927 s each on 4 vCPUs (AMD EPYC, Intel Xeon).", "r²SCAN relaxation of the glass in our DFT code, 6 runs (132 atoms): 307 to 552 s each on 16 vCPUs (Intel Xeon).", "levels of the glass in our DFT code, once with HSE06 and twice with dielectric-dependent PBE0, 6 runs (132 atoms): 483 to 1,425 s each on 16 vCPUs (AMD EPYC, Intel Xeon).", "melt and quench of the insulator on the channel with PET-MAD, 10 runs (280 atoms): 836 to 1,885 s each on 16 vCPUs (AMD EPYC, Intel Xeon).", "r²SCAN relaxation of the stack in our DFT code, 10 runs (280 atoms): 402 to 756 s each on 16 vCPUs (Intel Xeon)."]}